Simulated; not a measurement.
{"formula": "ScSb3Te6", "space_group": "R-3m", "property": "Seebeck coefficient against doping and temperature", "of": {"carriers": "holes"}, "method": {"name": "Boltzmann equation at a constant relaxation time, on r²SCAN's bands with spin–orbit coupling and without rVV10", "program": "The DFT code and BoltzTraP2 26.3.1", "known_error": "In our tests on 18 doped crystals with gaps under 1 eV in r²SCAN, it missed 76 measured coefficients by 24 μV/K in the median, and nine in ten by under 100. Our checks add no k-points between the lines that a note describes, so a value can occasionally be off by several times what they show, above all where many bands cross near an edge, as in a supercell."}, "notes": ["The undoped values hang on the gap, and the coefficient above all on the assumption that electrons and holes have the same relaxation time. At 300 K they hold only for a perfect crystal, since a real one's defects can outnumber so few carriers.", "Each mass is that of one parabolic band with as many holes and the same conductivity or Seebeck coefficient. Those are of the holes alone, and count the undoped crystal's own among them.", "The values without an axis are for grains of all orientations side by side.", "While one sign of carrier conducts, the coefficient depends on how the relaxation time changes with energy, and not on its length. The second set of values has scattering in proportion to the density of states, which in doped crystals missed measurements by more, nearly always falling short, and sometimes had the wrong sign.", "The highest power factor is sought among the dopings of 10¹⁷ to 10²¹ per cm³ that give the coefficient the carriers' own sign, and leave the Fermi level within 0.5 eV of the gap.", "Doping only moves the Fermi level in the static crystal's bands, which is crude at 10²¹ per cm³. Phonon drag and polarons are left out, and whether the crystal can be so doped or so heated isn't calculated.", "The remaining notes are on the crystal's structure and ground state.", "Without spin–orbit coupling, a narrow gap in r²SCAN+rVV10 of a compound of Sb, Te, Hg or Tl can be too wide as well as too narrow."], "caution": "Some of these results are doubtful; see the notes after them.", "structure": {"cell": {"a": 8.486, "c": 31.159}, "sites": [["Sc", "6c", 0, 0, 0.3897], ["Sb", "18h", 0.166, 0.834, 0.9348], ["Te", "3a", 0, 0, 0], ["Te", "6c", 0, 0, 0.2133], ["Te", "9e", 0.5, 0, 0], ["Te", "18h", 0.1575, 0.8425, 0.5524]], "relaxed_in": "r²SCAN+rVV10", "starting_structure": "an ordered model of a disordered alloy, made by putting other elements into a structure from the Materials Project or the Crystallography Open Database and relaxing it with the learned potential PET-OMat"}, "values": {"net_doping_per_cm3": [1e+18, 1e+19, 1e+20, 1e+21], "seebeck_coefficient_microvolt_per_K": {"300 K": [522, 329, 174, 60], "600 K": [540, 457, 268, 96], "900 K": [-2, 293, 312, 129]}, "seebeck_coefficient_with_scattering_by_density_of_states_microvolt_per_K": {"300 K": [428, 233, 67, 10], "600 K": [435, 350, 164, 38], "900 K": [-75, 191, 227, 73]}, "seebeck_coefficient_by_axis_microvolt_per_K": {"a": {"300 K": [525, 332, 178, 64], "600 K": [519, 461, 272, 98], "900 K": [-57, 259, 313, 129]}, "c": {"300 K": [514, 321, 161, 45], "600 K": [624, 443, 253, 89], "900 K": [444, 462, 308, 131]}}, "conductivity_over_relaxation_time_1e18_per_ohm_m_s": {"300 K": [0.053, 0.52, 4.7, 31], "600 K": [0.041, 0.36, 3.4, 24], "900 K": [0.3, 0.38, 2.5, 19]}, "conductivity_over_relaxation_time_by_axis_1e18_per_ohm_m_s": {"a": {"300 K": [0.061, 0.6, 5.4, 38], "600 K": [0.05, 0.42, 4.0, 29], "900 K": [0.39, 0.48, 3.0, 23]}, "c": {"300 K": [0.038, 0.37, 3.2, 17], "600 K": [0.025, 0.23, 2.1, 13], "900 K": [0.097, 0.19, 1.5, 11]}}, "undoped_seebeck_coefficient_microvolt_per_K": {"300 K": 8, "600 K": -34, "900 K": -47}, "undoped_seebeck_coefficient_with_scattering_by_density_of_states_microvolt_per_K": {"300 K": 181, "600 K": -85, "900 K": -111}, "undoped_seebeck_coefficient_by_axis_microvolt_per_K": {"a": {"300 K": -152, "600 K": -114, "900 K": -101}, "c": {"300 K": 1062, "600 K": 613, "900 K": 432}}, "undoped_conductivity_over_relaxation_time_1e18_per_ohm_m_s": {"300 K": 1.6e-05, "600 K": 0.022, "900 K": 0.3}, "undoped_conductivity_over_relaxation_time_by_axis_1e18_per_ohm_m_s": {"a": {"300 K": 2e-05, "600 K": 0.029, "900 K": 0.4}, "c": {"300 K": 6.1e-06, "600 K": 0.0071, "900 K": 0.09}}, "undoped_carriers_of_each_sign_per_cm3": {"300 K": 150000000000000.0, "600 K": 2.8e+17, "900 K": 5.1e+18}, "fermi_level_below_the_valence_band_top_eV": {"300 K": [-0.09, -0.02, 0.05, 0.17], "600 K": [-0.25, -0.14, -0.01, 0.15], "900 K": [-0.32, -0.26, -0.09, 0.12]}, "conductivity_mass_in_electron_masses": {"300 K": [0.53, 0.54, 0.6, 0.91], "600 K": [0.79, 0.79, 0.84, 1.2], "900 K": [1.1, 1.1, 1.1, 1.5]}, "seebeck_mass_in_electron_masses": {"300 K": [1.2, 1.3, 1.6, 2.0], "600 K": [1.8, 1.8, 1.8, 1.7], "900 K": [null, 1.8, 1.8, 1.7]}, "highest_power_factor_over_relaxation_time_1e10_W_per_m_K2_s": {"300 K": 20, "600 K": 32, "900 K": 37}, "doping_at_that_power_factor_per_cm3": {"300 K": 4e+20, "600 K": 4e+20, "900 K": 5e+20}, "seebeck_coefficient_at_that_power_factor_microvolt_per_K": {"300 K": 112, "600 K": 170, "900 K": 186}, "gap_of_these_bands_eV": 0.63}, "ground_state": {"method": "r²SCAN+rVV10", "program": "dft", "energy_above_hull_meV_per_atom": 8, "magnetic_order": "none"}, "notes_on_the_results": {"notes": ["The undoped crystal's own electrons and holes change the coefficient by 10 μV/K or more up to 10¹⁸ per cm³ at 600 K and up to 10¹⁹ at 900 K, and the second set's often at heavier doping and lower temperature too. Those values, of which some even have their sign reversed, hang on the gap, and on giving electrons and holes the same relaxation time. r²SCAN usually makes a gap too narrow. HSE06 gives these bands a gap of 0.87 eV.", "The bands have a gap of 0.63 eV, against a gap of 0.71 eV without spin–orbit coupling.", "Within 0.3 eV of their top, the valence bands have maxima at the zone-boundary point k = (0, 0.5, 1) (3 valleys), at Γ (one valley, 0.07 eV lower), at a point near k = (0.22, 0.22, 0) (6 valleys, 0.19 eV lower) and at the zone-boundary point k = (0, 0.5, 1) (3 valleys, 0.26 eV lower). Here k is in the reciprocal axes of the conventional cell. Valleys with a barrier of under 15 meV between them count as one. Where two bands cross, the interpolation can make the crossing look like a valley.", "The sums count the calculated bands' states within 1.2 eV of the band edges, with BoltzTraP2's limit on the Fermi function's argument (fd._FD_XMAX) set to 60. For the second set, our script finds the mean squared velocity at each energy in bins of 0.005 meV, on up to eight randomly shifted k-meshes.", "BoltzTraP2 interpolated the bands from 369 k-points that symmetry leaves distinct, and misses further points near the edges by about 1 meV. The crystal's lattice planes lie up to 10.4 Å apart, so each k-point near a band edge was put on a line of 12 across the zone, at right angles to those planes. As a check, the sums were repeated with lines of half as many, and with a Fourier series that is smoother from one line to the next, each time with other random shifts. That changes the given tables of Seebeck coefficients and conductivities by 5% or less, with a coefficient's size taken as at least 86 μV/K and at most 500. A Seebeck mass is also null where the coefficient is under 10 μV/K in size."]}, "run_times": {"this_property": ["r²SCAN single point (20 atoms, 16 k-points): 10 s on 4 vCPUs (AMD EPYC).", "r²SCAN single point (20 atoms, 108 k-points): 12 s on 16 vCPUs (AMD EPYC).", "r²SCAN single point with band energies, 2 runs (20 atoms, 49 k-points): 12 s (bands at 19 k-points) and 15 s (bands at 39 k-points) on 16 vCPUs (AMD EPYC).", "r²SCAN+SOC single point with band energies, 5 runs (20 atoms, 36 k-points): from 35 s (bands at 16 k-points) to 7.5 min (bands at 120 k-points) on 16 vCPUs, summing to 16 min.", "BoltzTraP2, band interpolation and Boltzmann transport, 3 runs (20 atoms, 17 bands): from 12 s (299 irreducible k-points) to 14 s (369 irreducible k-points) on 4 vCPUs (AMD EPYC), summing to 39 s.", "BoltzTraP2, band interpolation and search for valleys (20 atoms, 17 bands, 134 irreducible k-points): 2 s on 4 vCPUs (AMD EPYC).", "Together these used 4.6 vCPU-hours."]}}